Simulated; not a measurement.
{"material": "amorphous Si₄₅Al₄₁Zr₁₄ oxide", "nominal_atomic_percent": {"Al": 14.67, "O": 64.22, "Si": 16.1, "Zr": 5.01}, "how_its_cells_were_made": "The learned potential PET-MAD-S 1.6 cooled 6 melts of about 100 atoms (starting temperature 4100 to 4400 K) at 90 to 96 K/ps, with its pressure corrected to DFT's, to 45% of their starting temperature, and then to 300 K in a few ps. VASP, in r²SCAN+rVV10 without spin, then relaxed each glass's atoms and volume at 0 K. Springs kept the hot anions from pairing. So fast a quench leaves more disorder than a real glass has, and the composition may really crystallise or unmix.", "cells": 6, "density": {"method": "The volume that VASP's r²SCAN+rVV10 gave after the learned potential's quench.", "known_error": "It was 4% from the measured density (root mean square) in 45 oxide glasses and dense films.", "g_per_cm3": 3.03}, "thermal_conductivity": {"method": "Calculated by the harmonic theory of Allen and Feldman, in r²SCAN+rVV10 without spin, by our plane-wave PAW DFT code. That relaxed each cell's atoms again at its volume, to 0.003 eV/Å, and found its force constants by perturbation theory, at 500 eV and Γ. They were interpolated to 4×4×4 wavevectors, with the long-ranged forces of the Born charges. A mode's diffusivity sums its couplings to the others by the heat flux, and we gave that sum's delta function a Gaussian's standard deviation of 1.4 to 1.5 meV, which is four spacings of the lower half of the modes. The modes have Bose–Einstein statistics, and the structure is frozen at every temperature. Anharmonicity, the long free paths of sound waves, any electrons' heat and a film's interfaces are left out.", "known_error": "It usually reads low, and it failed its check on films. For about 55 bulk oxide glasses at room temperature, it gave a median 0.8 of the measured value, and 0.65 to 1.1 for eight in ten. About a quarter of those were measured as diffusivities, which we multiplied by our own heat capacities. For 19 oxide and nitride films the median was 0.8 too, but that range was 0.5 to 1.6, and it predicted the changes between one laboratory's films no better than assuming none. In–Zn and In–Ga–Zn oxides read 0.45 to 0.75, and no oxide of Hf or Zr could be checked. Other temperatures are nearly unchecked, and the cold values can be much lower still, as Si₃N₄'s was at 100 K.", "numerical_tests": "In tests on three to fourteen oxide cells each, other k-points, a higher cutoff or HSE06 moved the value at 300 K by under 2%. Twice the atoms moved Al₂O₃'s by 2%, and SiO₂'s by −1 ± 8%. VASP's force constants, with our own sum, agreed within 3% in two cells.", "cautions": ["Some of these results are doubtful; see the notes after them."], "at_300_k_w_per_m_k": 0.93, "its_standard_error_over_the_cells": 0.02, "by_cell_at_300_k_w_per_m_k": {"1": 0.947, "2": 0.9, "3": 0.95, "4": 0.899, "5": 0.892, "6": 0.995}, "thermal_diffusivity_at_300_k_mm2_per_s": 0.453, "by_temperature_w_per_m_k": {"100 K": 0.434, "150 K": 0.622, "200 K": 0.758, "250 K": 0.857, "300 K": 0.93, "400 K": 1.03, "500 K": 1.09, "600 K": 1.13}, "notes_on_the_results": {"cautions": ["In cell 6, some interpolated modes away from Γ are imaginary, and are left out.", "In cell 6, halving or doubling the Gaussian changes the value at 100 K by 11%."]}}, "minimum_thermal_conductivity": {"method": "Cahill and Pohl's formula, for comparison, with the speeds of sound from Voigt's averages of VASP's r²SCAN+rVV10 elastic constants. For those a learned potential proposed how the ions follow a strain.", "known_error": "For about 75 oxides and nitrides, the value at 300 K was a median 1.0 times the measured one, and 0.7 to 1.6 for eight in ten. Such cells' Young's moduli average about a fifth under the measured ones, so the speeds are probably a tenth low.", "longitudinal_and_transverse_speeds_km_per_s": [6.17, 3.58], "at_300_k_w_per_m_k": 1.1, "at_high_temperature_w_per_m_k": 1.4}, "thermodynamics": {"method": "Our harmonic sums over the same r²SCAN+rVV10 modes of our DFT code, at constant volume.", "known_error": "They weren't checked against measurements. They leave out anharmonicity, expansion, the glass transition and the configurational entropy.", "heat_capacity_j_per_g_k": {"100 K": 0.234, "150 K": 0.377, "200 K": 0.498, "250 K": 0.597, "300 K": 0.678, "400 K": 0.795, "500 K": 0.871, "600 K": 0.921}, "vibrational_entropy_at_300_k_j_per_k_and_mole_of_atoms": 14.6, "zero_point_energy_mev_per_atom": 94.1}, "vibrations": {"method": "Our sums over the same harmonic r²SCAN+rVV10 modes and Allen–Feldman diffusivities of our DFT code, with the cells pooled. A participation ratio is 1 where all atoms share a mode's energy equally.", "known_error": "They weren't checked against measurements. In four cells of various glasses, VASP's wavenumbers agreed within about 5 cm⁻¹ (root mean square). So small a cell describes the lowest band poorly, and overstates a localised mode's participation ratio.", "columns": ["per cent of the modes", "their mean diffusivity in mm²/s", "per cent of the conductivity at 300 K", "their mean participation ratio at Γ", "per cent of the infrared intensity at Γ, by the Born charges of every cell"], "by_wavenumber_per_cm": {"0 to 100": [4.7, 0.916, 14.8, 0.36, 0.3], "100 to 200": [13.1, 0.612, 26.6, 0.44, 1.8], "200 to 300": [13.9, 0.499, 21.5, 0.47, 3.8], "300 to 400": [13.5, 0.409, 15.3, 0.45, 7.8], "400 to 500": [11.2, 0.325, 8.8, 0.43, 9.9], "500 to 600": [9.0, 0.288, 5.2, 0.36, 8.6], "600 to 700": [7.4, 0.27, 3.3, 0.31, 9.5], "700 to 800": [6.8, 0.224, 2.0, 0.25, 11.0], "800 to 900": [5.3, 0.161, 0.9, 0.15, 12.6], "900 to 1000": [5.7, 0.156, 0.7, 0.14, 12.2], "1000 to 1100": [5.6, 0.193, 0.6, 0.14, 14.0], "1100 to 1200": [3.4, 0.223, 0.3, 0.09, 7.5], "1200 to 1300": [0.5, 0.095, 0.0, 0.04, 1.1]}}, "dielectric_response": {"method": "Perturbation theory in r²SCAN+rVV10 by our DFT code, on a shifted 2×2×2 mesh, with the ions' part from the harmonic modes at Γ. One soft mode can dominate that part in a cell, so these are medians over every cell.", "known_error": "These weren't themselves checked against measurements. In 356 oxide cells both constants were a median 2% above those of a method in VASP, whose static constant erred by about 25% against measured oxides. That one was 1.6 to 1.8 times too high for five of nine films with much La or Zr, and only 0.4 to 0.6 of the four highest measured constants, those of Nb₂O₅, SrTa₂O₆, LaLuO₃ and a bismuth borate.", "electronic_dielectric_constant": 2.71, "static_dielectric_constant": 7.45, "mean_born_charges_e": {"Al": 2.79, "O": -1.8, "Si": 3.25, "Zr": 4.49}}, "run_times": ["r²SCAN+rVV10 relaxation, perturbation theory with a field and Allen–Feldman sums in our DFT code, 6 runs (98 to 103 atoms): 351 to 532 s each on 16 vCPUs (AMD EPYC)."]}